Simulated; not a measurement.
{"formula": "Nd3Ga", "space_group": "Pm-3m", "property": "Bader charges", "method": {"name": "r²SCAN, with Bader's analysis of the density", "program": "our DFT code", "known_error": "In our tests on ten compounds of lanthanides with 4f in the core, our DFT code's charge on the lanthanide was 0.03 to 0.08 e higher than VASP's, and no other element's differed by more."}, "notes": ["A Bader charge is not an oxidation state: in a salt it's usually smaller, and in an alloy it also counts how the atoms share the space.", "Our own script averages the atoms' charges, and gives any maximum of the density on a bond between two like atoms of a non-metal or metalloid to those atoms.", "Electrons between the atoms, as in an electride, count as an atom's unless the density has a maximum there.", "The remaining notes are on the crystal's structure and ground state.", "A real form can lie above another if it is made at high pressure or temperature. DFT can also misrank two forms, as r²SCAN puts rutile above anatase, and hcp Co above bcc.", "Nd is calculated as trivalent, with its 4f electrons held in the core, so their moment and levels are left out. Its PAW file is pslibrary's, regenerated with an added f projector that was set by agreement with VASP."], "caution": "The crystal's structure or ground state is in some doubt; see the notes after the results.", "structure": {"cell": {"a": 4.849}, "sites": [["Nd", "3c", 0, 0.5, 0.5], ["Ga", "1a", 0, 0, 0]], "relaxed_in": "r²SCAN", "starting_structure": "a calculated one from the Materials Project"}, "values": {"mean_charges_e": {"Nd": 0.58, "Ga": -1.75}, "mean_basin_volumes_Å3": {"Nd": 26.5, "Ga": 34.5}}, "ground_state": {"method": "r²SCAN", "program": "our DFT code", "energy_above_hull_meV_per_atom": 73, "magnetic_order_without_4f_moments": "none"}, "notes_on_the_results": {"notes": ["The remaining notes are on the crystal's structure and ground state.", "Another structure of this formula, one from Alexandria in space group I-4, lies 29 meV per atom below the crystal."]}, "run_times": {"this_property": ["Our DFT code, r²SCAN single point with Bader charges (4 atoms, 2,048 k-points): 10 s on 4 vCPUs (AMD EPYC)."]}}